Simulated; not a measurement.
{"series": "Capture at the levels of Au_Si–H_i in silicon", "what_changes": "the charge", "about": "These values are gathered from the members' own records, and the series may have further members that aren't given here. A pair of members is compared in the methods that have both. The methods disagree on it if two put it in opposite orders, each by more than any stated margin, and it's otherwise too close to tell if one is within that margin. Signs are counted likewise. A percentage is null where the mean size is within the margin. Agreement between methods doesn't show that they're right.", "quantities": [{"quantity": "the level above the valence band, in eV", "methods_and_checks": ["DFT, in supercells of 120 to 224 sites, with the screened hybrid HSE06, r²SCAN with 1/ε∞ of exact exchange (DD-r²SCAN), the middle-range hybrid HISS and plain r²SCAN. Each has its own band edges and its own curves, along the line between the two charges' minima. A small v is a vacancy. HSE06's levels passed their lab check, missing 55 measured ones, mostly in Si, Ge and GaN, by 0.13 eV on average (10% of the gap), while HISS's and r²SCAN's failed it. HSE06's differences within a host missed by 0.14 eV, nearly their own mean size, its only three in oxides were about 0.4 eV too shallow, and no gate oxide or silicon nitride was checked."], "members": [{"member": "(+1/0)", "note": "Its own record has further notes.", "HSE06": 0.23, "DD-r²SCAN": 0.2, "HISS": 0.3, "r²SCAN": 0.09}, {"member": "(0/-1)", "note": "Its own record has further notes.", "HSE06": 0.63, "DD-r²SCAN": 0.63, "HISS": 0.82, "r²SCAN": 0.44}, {"member": "(-1/-2)", "note": "Its own record has further notes. It's outside the gap in r²SCAN.", "HSE06": 1.01, "DD-r²SCAN": 1.02, "HISS": 1.21, "r²SCAN": 0.82}], "agreement": {"margin": 0.03, "all methods": {"on_each_member's_sign": {"agree": 3, "disagree": 0}, "on_each_pair's_order": {"agree": 3, "disagree": 0}}, "DD-r²SCAN against HSE06": {"on_each_member's_sign": {"agree": 3, "disagree": 0}, "on_each_pair's_order": {"agree": 3, "disagree": 0}, "mean_difference": -0.00667, "mean_absolute_difference_as_percent_of_the_mean_size": 2.1, "mean_absolute_difference_in_changes_between_members_as_percent_of_their_mean_size": 5.1}, "HISS against HSE06": {"on_each_member's_sign": {"agree": 3, "disagree": 0}, "on_each_pair's_order": {"agree": 3, "disagree": 0}, "mean_difference": 0.153, "mean_absolute_difference_as_percent_of_the_mean_size": 24.6, "mean_absolute_difference_in_changes_between_members_as_percent_of_their_mean_size": 16.7}, "r²SCAN against HSE06": {"on_each_member's_sign": {"agree": 3, "disagree": 0}, "on_each_pair's_order": {"agree": 3, "disagree": 0}, "mean_difference": -0.173, "mean_absolute_difference_as_percent_of_the_mean_size": 27.8, "mean_absolute_difference_in_changes_between_members_as_percent_of_their_mean_size": 6.4}}}, {"quantity": "the mean of the two charges' relaxation energies, in eV", "methods_and_checks": ["DFT, in supercells of 120 to 224 sites, with the screened hybrid HSE06, r²SCAN with 1/ε∞ of exact exchange (DD-r²SCAN), the middle-range hybrid HISS and plain r²SCAN. Each has its own band edges and its own curves, along the line between the two charges' minima. A small v is a vacancy. These missed their lab check: 20 in HSE06, mostly in GaN, were too large by 0.17 eV on average (53% of their mean), as an offset and not a factor, though changes within a host were good to 28%."], "members": [{"member": "(+1/0)", "note": "Its own record has further notes.", "HSE06": 0.09, "DD-r²SCAN": 0.08, "HISS": 0.11, "r²SCAN": 0.05}, {"member": "(0/-1)", "note": "Its own record has further notes.", "HSE06": 0.18, "DD-r²SCAN": 0.17, "HISS": 0.21, "r²SCAN": 0.14}, {"member": "(-1/-2)", "note": "Its own record has further notes.", "HSE06": 0.14, "DD-r²SCAN": 0.14, "HISS": 0.16, "r²SCAN": 0.1}], "agreement": {"margin": 0.03, "all methods": {"on_each_member's_sign": {"agree": 3, "disagree": 0}, "on_each_pair's_order": {"disagree": 0}}, "DD-r²SCAN against HSE06": {"on_each_member's_sign": {"agree": 3, "disagree": 0}, "on_each_pair's_order": {"disagree": 0}, "mean_difference": -0.00667, "mean_absolute_difference_as_percent_of_the_mean_size": 4.9, "mean_absolute_difference_in_changes_between_members_as_percent_of_their_mean_size": 11.1}, "HISS against HSE06": {"on_each_member's_sign": {"agree": 3, "disagree": 0}, "on_each_pair's_order": {"agree": 3, "disagree": 0}, "mean_difference": 0.0233, "mean_absolute_difference_as_percent_of_the_mean_size": 17.1, "mean_absolute_difference_in_changes_between_members_as_percent_of_their_mean_size": 11.1}, "r²SCAN against HSE06": {"on_each_member's_sign": {"agree": 3, "disagree": 0}, "on_each_pair's_order": {"agree": 3, "disagree": 0}, "mean_difference": -0.04, "mean_absolute_difference_as_percent_of_the_mean_size": 29.3, "mean_absolute_difference_in_changes_between_members_as_percent_of_their_mean_size": 0.0}}}, {"quantity": "the classical barrier to capturing an electron, in eV, where the level is in the gap and the curves give one under 2.5", "methods_and_checks": ["DFT, in supercells of 120 to 224 sites, with the screened hybrid HSE06, r²SCAN with 1/ε∞ of exact exchange (DD-r²SCAN), the middle-range hybrid HISS and plain r²SCAN. Each has its own band edges and its own curves, along the line between the two charges' minima. A small v is a vacancy. These missed their lab check: half of 16 in HSE06 were 0.12 to 2.3 eV where the measured activation energy is under 0.09, so a high one doesn't show that the real capture is slow."], "members": [{"member": "(+1/0)", "note": "Its own record has further notes. HSE06's is over 2.5. r²SCAN's rests on an extended curve."}, {"member": "(0/-1)", "note": "Its own record has further notes. HSE06's is not found, as too few points count."}, {"member": "(-1/-2)", "note": "Its own record has further notes.", "HSE06": 0.0, "DD-r²SCAN": 0.0, "HISS": 0.0}]}, {"quantity": "the classical barrier to capturing a hole, in eV, where the level is in the gap and the curves give one under 2.5", "methods_and_checks": ["DFT, in supercells of 120 to 224 sites, with the screened hybrid HSE06, r²SCAN with 1/ε∞ of exact exchange (DD-r²SCAN), the middle-range hybrid HISS and plain r²SCAN. Each has its own band edges and its own curves, along the line between the two charges' minima. A small v is a vacancy. These missed their lab check: half of 16 in HSE06 were 0.12 to 2.3 eV where the measured activation energy is under 0.09, so a high one doesn't show that the real capture is slow."], "members": [{"member": "(+1/0)", "note": "Its own record has further notes. HSE06's, DD-r²SCAN's, HISS's and r²SCAN's rest on an extended curve.", "HSE06": 0.06, "DD-r²SCAN": 0.06, "HISS": 0.09, "r²SCAN": 0.01}, {"member": "(0/-1)", "note": "Its own record has further notes. HSE06's is not found, as the level stops moving."}, {"member": "(-1/-2)", "note": "Its own record has further notes. HSE06's and DD-r²SCAN's rest on an extended curve."}]}]}